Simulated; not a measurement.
{"formula": "Na2PuF8", "space_group": "I4/mmm", "property": "relaxed structure and formation energy", "method": {"name": "r²SCAN", "program": "dft", "known_error": "On compounds of Pa to Cm in our tests, with or without rVV10, it missed over 50 measured formation enthalpies by 0.07 to 0.08 eV per atom and 147 volumes by 2.2% on average."}, "notes": ["A learned potential took the relaxation's first steps, and DFT finished it. No distortion of lower symmetry was looked for, except any that an order of spins or orbitals brings, so the crystal may be unstable against one.", "The values with spin–orbit coupling rest on a further run, with no atom moved and the spins started along c. All the others leave it out. With Pa to Cm we haven't tested the coupling's effect on the formation energy against measurement, and it can differ much between functionals and between programs.", "The hull is built from a list of measured and predicted phases of these elements, in the same method. Most of those were relaxed by a learned potential and then loosely by DFT, which in a few left the potential's cell as it was.", "In our tests the cohesive energies of Th to Cm missed by up to 1 eV per atom.", "The density takes Pu's mass number as 244.", "The formation energy is relative to bcc Na, distorted δ-Pu (not its usual form, antiferromagnetic in r²SCAN, unlike the real metal) and F₂ molecules.", "Our list of phases has no other structure of this formula, so none was compared.", "A partly filled 5f shell has several states in r²SCAN, and a calculation can end in one that is up to 0.1 eV per atom above the lowest, with another gap and another ranking of the magnetic orders.", "The moments on plutonium are the spins alone, without the orbital moment, which opposes the spin and is usually as large or larger. The real moments on plutonium, and their order, may be quite different, or they may vanish.", "Plutonium has no stable isotope, so this crystal is radioactive.", "With spin–orbit coupling a gap in r²SCAN is usually too narrow, so it needn't be nearer the real one than the gap without.", "r²SCAN can choose the wrong magnetic order, or give one to a crystal that really has none."], "caution": "Some of these results are doubtful; see the notes after them.", "values": {"formation_energy_eV_per_atom": -2.977, "energy_above_hull_meV_per_atom": 47, "cohesive_energy_eV_per_atom": 4.11, "band_gap_eV": 0.76, "gap_is_direct": true, "least_direct_gap_eV": 0.76, "density_g_per_cm3": 4.68, "volume_Å3_per_atom": 14.27, "magnetic_order": "ferromagnetic", "kind_of_order_is_decided_in_this_method": false, "net_moment_μB_per_formula_unit": 2.0, "formation_energy_with_spin_orbit_eV_per_atom": -3.021, "band_gap_with_spin_orbit_eV": 0.65, "dimensions_of_bonding": 3, "is_polar": false, "nearest_neighbours_Å": {"Pu–F": 2.11, "Na–F": 2.39}, "neighbours": {"Na": "8 F at 2.39 Å [NaF₈ cube]", "Pu": "8 F at 2.11 Å [PuF₈ cube]", "F": "1 Pu at 2.11 Å and 2 Na at 2.39 Å"}, "shortest_distances_of_other_pairs_Å": {"Na–Pu": 3.78, "Na–Na": 3.88}, "lowest_mixture_of_other_formulas": [{"formula": "Na3PuF8", "space_group": "I4/mmm", "share_of_atoms": 0.727, "formation_energy_eV_per_atom": -3.283, "structure_is_by_analogy": true}, {"formula": "PuF6", "space_group": "Pnma", "share_of_atoms": 0.212, "formation_energy_eV_per_atom": -2.986, "structure_is_from": "Alexandria"}, {"formula": "F2", "space_group": "C2/c", "share_of_atoms": 0.061, "formation_energy_eV_per_atom": -0.048, "structure_is_from": "the Materials Project"}], "energy_above_that_mixture_meV_per_atom": 47}, "structure": {"cell": {"a": 5.493, "c": 10.407}, "sites": [["Na", "4d", 0, 0.5, 0.25], ["Pu", "2a", 0, 0, 0], ["F", "16m", 0.2203, 0.2203, 0.1188]], "relaxed_in": "r²SCAN", "before_relaxation": {"source": "a calculated one, made by putting other elements into a structure from the Materials Project or the Crystallography Open Database and relaxing it with the learned potential PET-OMat", "space_group": "I4/mmm", "cell": {"a": 5.615, "c": 10.564}, "sites": [["Na", "4d", 0, 0.5, 0.25], ["Pu", "2a", 0, 0, 0], ["F", "16m", 0.2181, 0.2181, 0.1176]]}}, "notes_on_the_results": {"notes": ["Through its 8 F, Na shares edges with 4 Na and 4 Pu. Through its 8 F, Pu shares edges with 8 Na.", "The relaxed crystal is itself among the listed phases, one built by analogy with a form of Na₂UF₈.", "The magnetic order is undecided, since the lowest states are too close to rank with confidence.", "The band gap is direct, at the zone-boundary point k = (0.5, 0, 0.5). Both edges of the gap belong to the majority spin. The valence bands are as high at a point near k = (0.28, 0, 0), to within 0.01 eV. r²SCAN puts the filled 5f levels of plutonium too high and the empty ones too low, so the real gap may be much wider than r²SCAN's, as it was by 1.5 to 2 eV in our tests of three dioxides. Here k is in the reciprocal axes of the conventional cell.", "A run with spin–orbit coupling can settle in several states, so it was started both afresh and from the saved density of a run without the coupling. The start from the density gives the values with the coupling, since it ended 46 meV per Pu atom below the fresh start, which had a gap of 0.57 eV. These starts can't rule out a still lower state. Each run that read the density was on the DFT code, and its time includes a repeat of the run that saved it."]}, "run_times": {"relaxation_and_ground_state": ["r²SCAN single point, 14 runs: from 9 s (11 atoms, 147 k-points, light settings) to 2.6 min (22 atoms, 64 k-points, spin-polarised, light settings) on 4 vCPUs (Intel Xeon), summing to 8.9 min.", "r²SCAN single point, 14 runs (spin-polarised): from 11 s (11 atoms, 96 k-points, light settings) to 2.1 min (22 atoms, 128 k-points) on 16 vCPUs (Intel Xeon), summing to 9.7 min.", "r²SCAN relaxation, 3 runs (spin-polarised): from 30 s (11 atoms, 245 k-points, 6 steps) to 2.1 min (22 atoms, 64 k-points, 6 steps) on 16 vCPUs (Intel Xeon), summing to 3.9 min.", "r²SCAN single point with band energies, 2 runs (11 atoms, 245 k-points, spin-polarised): 18 s (bands at 25 k-points) and 27 s (bands at 143 k-points) on 16 vCPUs (Intel Xeon).", "r²SCAN single point with band energies (11 atoms, 75 k-points, bands at 16 k-points, spin-polarised): 41 s on 4 vCPUs (Intel Xeon).", "r²SCAN+SOC single point with band energies, 2 runs (11 atoms, 75 k-points): 44 s (bands at 16 k-points) and 54 s (with a search for the band edges over many further k-points) on 16 vCPUs.", "r²SCAN+SOC single point with band energies, 2 runs (11 atoms, 75 k-points): 2.0 min (bands at 16 k-points) and 5.7 min (with a search for the band edges over many further k-points) on 4 vCPUs (Intel Xeon).", "Together these used 5.4 vCPU-hours."]}}